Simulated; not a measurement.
{"formula": "Ca2Au4Zn3In", "space_group": "P-4m2", "property": "optical response and colour of a metal", "method": {"name": "r²SCAN", "program": "dft", "known_error": "In our tests on 21 metals, its reflectance near 633 nm missed the measured one by 4 percentage points in the median, but by 19 to 28 in copper, TiN and AuAl₂, and in an earlier test by 38 in VN."}, "notes": ["The spectrum is that of independent particles, without local fields or spin–orbit coupling. The free electrons' damping isn't calculated, but taken as 0.1 eV. The transitions between bands are smeared by 0.1 eV, and their lifetimes, which would smooth peaks and dips, are left out.", "A reflectance is a flat surface's at normal incidence, and the colour is that of its mirror reflection in daylight. They and ε are means over polarisations. The film is free-standing and has that mean ε, and the sunlight is AM1.5G. The sphere is far smaller than the wavelength, and a value for a range is a mean over photon energy.", "r²SCAN puts the filled d bands of Au too high, so any transitions from them begin too low, in a true metal by some tenths of an eV.", "The lowest plasmon is taken as the first energy at which ε₁ rises through zero with an ε₂ under 2, or under 5 if that zero is sharp. The strongest peak of energy loss can lie far higher. Over 8 eV ε₁ often grazes zero, so the plasmon can be many eV wide, and another zero could have counted. Its energy hasn't been tested against measurement."], "values": {"unscreened_plasma_energy_of_free_electrons_eV": 5.25, "least_unscreened_plasma_energy_over_polarisations_eV": 3.66, "polarisation_of_plasmon_and_onset": "across c", "lowest_plasmon_eV": 8.23, "interband_onset_eV": null, "reflectance_percent": {"450 nm": 71, "550 nm": 76, "633 nm": 80, "650 nm": 79}, "permittivity_at_633_nm": {"ε1": -19, "ε2": 12}, "interband_ε2": {"0.5 eV": 100, "0.75 eV": 79, "1 eV": 46, "1.25 eV": 26, "1.5 eV": 19, "2 eV": 10, "3 eV": 4.2, "5 eV": 5.4}, "plasmonic_quality_−ε1/ε2_at_633_nm": 1.6, "colour_CIELAB": {"L*": 90, "a*": 0, "b*": 5, "C*": 5}, "sunlight_absorbed_by_an_opaque_piece_percent": 22, "daylight_through_a_10_nm_film_percent": 35, "width_of_hyperbolic_range_eV": 0.0, "absorption_of_a_small_sphere_in_water_um2_per_um3": {"400 to 700 nm": 27, "700 to 1350 nm": 2.9}, "mean_interband_ε2_from_800_to_2500_nm": 50}, "structure": {"cell": {"a": 4.263, "c": 11.436}, "sites": [["Ca", "2g", 0, 0.5, 0.2418], ["Au", "1a", 0, 0, 0], ["Au", "1b", 0.5, 0.5, 0], ["Au", "2g", 0, 0.5, 0.6524], ["Zn", "1c", 0.5, 0.5, 0.5], ["Zn", "2g", 0, 0.5, 0.8708], ["In", "1d", 0, 0, 0.5]], "relaxed_in": "r²SCAN", "starting_structure": "a calculated one from the Alexandria database"}, "ground_state": {"method": "r²SCAN", "program": "dft", "energy_above_hull_meV_per_atom": 34, "magnetic_order": "none"}, "notes_on_the_results": {"notes": ["The free electrons' plasma energy is 5.25 eV (5.9 across c and 3.7 along c). The plasmon is given for light polarised across c, where the crystal conducts best. With the transitions between bands, the lowest plasmon lies at 8.23 eV, where that polarisation's ε₁ rises through zero and ε₂, with the free electrons' part, is 1.9.", "Up to 8 eV, the mean ε₂ of the transitions between bands has a local peak of 5.9 at 4.6 eV. For light polarised across c, the ε₂ of the transitions between bands is already over 1 at 0.3 eV, the lowest energy that is looked at, so no onset is given. A clear window, in which it stays under 1 just above the plasmon, is looked for only where the plasmon lies under 5 eV.", "At 633 nm, depending on the polarisation, it reflects 79% across c and 81% along c, a contrast of 2 points.", "Between 0.5 and 5 eV, a small sphere of it in water absorbs with its most prominent peak at 3.28 eV, where its cross-section for each volume is 86 μm² per μm³ and ε is −2.6 + 2.9i for the polarisation that absorbs most. The sphere's plasmon needs ε₁ near −3.5 and a small ε₂.", "From 3.70 eV to 4.60 eV, ε₁ is negative for one polarisation and positive for another. But to count as hyperbolic it has to be larger in size than ε₂ in both, and no such range is 0.05 eV wide. Within that stretch it comes nearest at 3.96 eV, where ε is −1.1 + 4.8i across c and 0.90 + 5.0i along c."]}, "run_times": {"this_property": ["r²SCAN single point with independent-particle optics (10 atoms, 294 k-points, 147-point k-mesh for the optics, 148 bands, k·p interpolation between the k-points): 99 s on 4 vCPUs (AMD EPYC)."]}}